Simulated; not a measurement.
{"formula": "Pb3O4", "space_group": "Pbam", "property": "surface energy and band edges", "of": {"face": "(0 1 0)", "termination": "Pb (out of PbO), with O (out of PbO) at 1.19 Å and O at 2.17 Å beneath it as cut"}, "method": {"name": "r²SCAN on a slab, with HSE06 for the band edges that are marked so", "program": "dft", "known_error": "In our tests on ten faces, ionisation energies were on average 0.4 eV off in HSE06 and 0.8 in r²SCAN, and up to 1.1 and 1.7 too low (MgO), and seven faces' affinities 0.3 and 0.4 eV off on average, and up to 0.9 and 1.2; the surface energy is untested."}, "notes": ["The cut isn't flat, but goes round some atoms.", "The cut breaks 8.3 Pb–O (2.54 Å) bonds per nm², for the two new faces together.", "The slab is bare and stoichiometric. A learned potential (PET-OMat) chose its cut and starting positions, from which r²SCAN relaxed it, with its middle held. A reconstruction may have been missed.", "The remaining notes are on the crystal's structure and ground state.", "The gap in r²SCAN is typically 20 to 30% too narrow, by our tests."], "caution": "The crystal's structure or ground state is in some doubt; see the notes after the results.", "values": {"surface_energy_J_per_m2": 0.44, "ionisation_energy_eV": 4.26, "electron_affinity_eV": 2.91, "ionisation_energy_hse06_eV": 4.51, "electron_affinity_hse06_eV": 2.64, "gap_at_face_eV": 1.35, "tensile_surface_stress_averaged_over_directions_N_per_m": 0.0, "outer_atoms_move_out_from_slab_middle_A": {"Pb": -0.29}}, "structure": {"cell": {"a": 6.951, "b": 9.947, "c": 3.449}, "sites": [["Pb", "2a", 0, 0, 0], ["Pb", "4h", 0.0069, 0.3099, 0.5], ["O", "4g", 0.1494, 0.1907, 0], ["O", "4h", 0.1561, 0.9078, 0.5]], "relaxed_in": "r²SCAN", "starting_structure": "a calculated one from the Materials Project", "slab": {"atoms": 42, "thickness_A": 29.8, "surface_cell": {"a": 3.45, "b": 6.95, "gamma": 90.0}}}, "ground_state": {"method": "r²SCAN", "program": "dft", "energy_above_hull_meV_per_atom": 35, "magnetic_order": "none"}, "notes_on_the_results": {"notes": ["The values leave out spin–orbit coupling, which takes the crystal's gap from 1.35 to 1.30 eV, and can move both band edges.", "The remaining notes are on the crystal's structure and ground state.", "The crystal lies 35 meV per atom above another structure of this formula, a measured one (COD 9012124) in space group P4_2/mbc."]}, "run_times": {"this_property": ["The learned potential PET-OMat, first guess at the structure, which DFT may not use (14 atoms): 16 s on 4 vCPUs (AMD EPYC).", "The learned potential PET-OMat, screening and relaxations of candidate slabs, 3 runs (at most 128 atoms): from 39 s (1 face) to 9.2 min (14 faces) on 16 vCPUs, summing to 11 min.", "r²SCAN relaxation in a fixed cell, 6 runs (cell with vacuum): from 15 s (28 atoms, 10 k-points, 5 steps) to 45 s (28 atoms, 15 k-points, 6 steps) on 16 vCPUs (AMD EPYC), summing to 2.7 min.", "r²SCAN single point, 9 runs: from 9 s (14 atoms, 54 k-points) to 53 s (28 atoms, 18 k-points, cell with vacuum) on 4 vCPUs (AMD EPYC), summing to 4.1 min.", "r²SCAN single point, 3 runs (42 atoms, cell with vacuum): from 17 s (12 k-points) to 21 s (18 k-points) on 16 vCPUs (AMD EPYC), summing to 57 s.", "r²SCAN single point with band energies, 3 runs (42 atoms, cell with vacuum): from 33 s (12 k-points, bands at 23 k-points) to 50 s (18 k-points, bands at 28 k-points) on 16 vCPUs (AMD EPYC), summing to 2.0 min.", "r²SCAN single point with band energies, 2 runs (14 atoms, bands at 1 k-point): 9 s (54 k-points) and 11 s (72 k-points) on 4 vCPUs (AMD EPYC).", "HSE06 single point with band energies (14 atoms, 72 k-points, bands at 1 k-point): 33 s on 16 vCPUs (AMD EPYC).", "HSE06 single point, 3 runs (28 atoms, cell with vacuum): from 3.6 min to 3.6 min (both of those: 8 k-points) on 16 vCPUs (AMD EPYC), summing to 11 min.", "Together these used 7.8 vCPU-hours.", "These runs were for 3 cuts of its faces together."]}}